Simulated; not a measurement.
{"formula": "MgMnF5", "space_group": "P-1", "property": "relaxed structure and formation energy", "method": {"name": "r²SCAN+U (U = 1.7 eV on Mn)", "program": "dft", "known_error": "On oxides and halides with a U in our tests, it missed measured formation enthalpies by 0.03 eV per atom and volumes by 1% on average. Its competing phases and elements may have used any of our builds. Put on one zero, their energies agreed within 0.13 meV per atom in nine of ten, but about one magnetic run in fifty ended in another state."}, "notes": ["The hull is built from a list of measured and predicted phases of these elements, in the same method. Most of those were relaxed by a learned potential and then loosely by DFT, which in a few left the potential's cell as it was.", "The energies of the metals with a U, and of O₂, F₂ and Cl₂, each have a shift that is fitted to measured formation enthalpies.", "In our tests on fluorides of Cr and Co, the method favoured the metal's higher valence by about 0.2 eV per metal atom, which bears on the energy above the hull.", "A label such as Mn1 counts that element's sites, in the structure's order.", "The formation energy is relative to hcp Mg, Mn's fitted energy and F₂'s fitted energy.", "In our tests on five chlorides and bromides, the gap in r²SCAN with a U was up to 1.5 eV too narrow. We have tested no fluoride, whose gap may be several eV too narrow.", "r²SCAN+U can choose the wrong magnetic order, or give one to a crystal that really has none."], "caution": "Some of these results are doubtful; see the notes after them.", "structure": {"cell": {"a": 5.082, "b": 5.361, "c": 7.261, "alpha": 106.23, "beta": 97.05, "gamma": 109.43}, "sites": [["Mg", "2i", 0.4671, 0.2563, 0.7787], ["Mn", "1a", 0, 0, 0], ["Mn", "1g", 0, 0.5, 0.5], ["F", "2i", 0.1342, 0.8994, 0.7337], ["F", "2i", 0.1958, 0.3894, 0.6682], ["F", "2i", 0.2588, 0.8797, 0.11], ["F", "2i", 0.3012, 0.3429, 0.0405], ["F", "2i", 0.3343, 0.6798, 0.4276]], "relaxed_in": "r²SCAN+U (U = 1.7 eV on Mn)", "before_relaxation": {"source": "a calculated one from the Materials Project", "space_group": "P-1", "cell": {"a": 5.286, "b": 5.3, "c": 7.632, "alpha": 106.74, "beta": 99, "gamma": 110.2}, "sites": [["Mg", "2i", 0.4782, 0.2318, 0.7538], ["Mn", "1a", 0, 0, 0], ["Mn", "1g", 0, 0.5, 0.5], ["F", "2i", 0.149, 0.8985, 0.7492], ["F", "2i", 0.2261, 0.3696, 0.6308], ["F", "2i", 0.2634, 0.9033, 0.1264], ["F", "2i", 0.287, 0.3709, 0.0563], ["F", "2i", 0.3115, 0.7246, 0.4367]]}}, "values": {"formation_energy_eV_per_atom": -3.201, "energy_above_hull_meV_per_atom": 34, "band_gap_eV": 1.85, "gap_is_direct": false, "least_direct_gap_eV": 2.1, "density_g_per_cm3": 3.33, "volume_Å3_per_atom": 12.42, "magnetic_order": "ferrimagnetic", "kind_of_order_is_decided_in_this_method": true, "net_moment_μB_per_formula_unit": 0.0, "dimensions_of_bonding": 3, "is_polar": false, "nearest_neighbours_Å": {"Mn–F": 1.83, "Mg–F": 1.94}, "neighbours": {"Mg": "6 F at 1.94 to 2.17 Å [MgF₆ octahedron, uneven bonds, angles 70 to 122°]", "Mn1 and Mn2": "6 F (4 at 1.83 to 1.88 and 2 at 2.12 to 2.15 Å) [MnF₆ octahedron, uneven bonds, angles 80 to 100°]", "F1": "1 Mg at 2.00 Å and 2 Mn at 2.12 and 2.15 Å", "F2, F3 and F5": "1 Mn at 1.83 to 1.87 Å and 1 Mg at 1.94 to 1.96 Å", "F4": "1 Mn at 1.88 Å and 2 Mg at 2.02 and 2.17 Å"}, "shortest_distances_of_other_pairs_Å": {"Mg–Mn": 3.18, "Mg–Mg": 3.42, "Mn–Mn": 3.86}, "lowest_mixture_of_other_formulas": [{"formula": "MnF3", "space_group": "C2/c", "share_of_atoms": 0.571, "formation_energy_eV_per_atom": -2.774, "structure_is_from": "the Materials Project"}, {"formula": "MgF2", "space_group": "P4_2/mnm", "share_of_atoms": 0.429, "formation_energy_eV_per_atom": -3.849, "structure_is_from": "the Materials Project"}], "energy_above_that_mixture_meV_per_atom": 34}, "notes_on_the_results": {"notes": ["DFT reaches this structure both by itself and after a learned potential has taken the relaxation's first steps. No distortion of lower symmetry was looked for, except any that an order of spins or orbitals brings, so the crystal may be unstable against one.", "Through its 6 F, Mg shares edges with 1 Mg and 1 Mn, and corners with 5 Mn. Through its 6 F, Mn1 shares edges with 2 Mg, and corners with 4 Mg and 2 Mn (Mn–F–Mn 130°). Through its 6 F, Mn2 shares corners with 6 Mg and 2 Mn (Mn–F–Mn 130°).", "Learned potentials relaxed some other structures of this formula and put them higher, and DFT didn't calculate them, so one may still be lower.", "Its opposed Mn moments are equal, as in an antiferromagnet, and it counts as ferrimagnetic only because no symmetry relates their sites.", "Occupations of the d shells' natural orbitals, out of 1 for each spin, with U = 1.7 eV on Mn: Mn1, majority 1.00, 0.99 × 3, 0.33 and minority 0.21, 0.13, 0.09, 0.07, 0.05; Mn2, majority 0.99 × 3, 0.98, 0.33 and minority 0.21, 0.12, 0.09, 0.07, 0.05.", "The electrons with a U may settle in several states, and this is the lowest that a search found in this cell.", "The band gap runs from the top of the valence bands at the zone-boundary point k = (0.5, 0, −0.5) in the spin of the negative moments to the bottom of the conduction bands at the zone-boundary point k = (0.5, −0.5, 0.5) in the other. The least direct gap within one spin lies at the zone-boundary point k = (0.5, −0.5, 0). Here k is in the reciprocal axes of the conventional cell."]}, "run_times": {"relaxation_and_ground_state": ["r²SCAN+U single point, 9 runs (14 atoms, spin-polarised): from 7 s (36 k-points, light settings) to 38 s (240 k-points) on 4 vCPUs, summing to 2.4 min.", "r²SCAN+U single point, 17 runs (spin-polarised): from 7 s (14 atoms, 96 k-points, light settings) to 27 s (56 atoms, 24 k-points, light settings) on 16 vCPUs (AMD EPYC), summing to 3.9 min.", "r²SCAN+U single point (14 atoms, 240 k-points, spin-polarised): 3 s on one H100 GPU.", "r²SCAN+U search for the lowest filling of the orbitals, 3 runs (14 atoms, 18 k-points, spin-polarised, light settings): 12 to 22 s each on 4 vCPUs (Intel Xeon), summing to 49 s.", "r²SCAN+U relaxation, 2 runs (14 atoms, spin-polarised): 18 s (60 k-points, 7 steps) and 22 s (240 k-points, 5 steps) on 16 vCPUs.", "r²SCAN+U relaxation (14 atoms, 48 k-points, spin-polarised, 7 steps): 70 s on 4 vCPUs (AMD EPYC).", "r²SCAN+U relaxation (28 atoms, 120 k-points, spin-polarised, 5 steps): 5 s on one H100 GPU.", "r²SCAN+U single point with band energies, 3 runs (14 atoms, 240 k-points, spin-polarised): from 3 s (bands at 36 k-points) to 4 s (bands at 196 k-points) on one H100 GPU, summing to 10 s.", "Together these used 91 vCPU-minutes and 19 s of an H100."]}}